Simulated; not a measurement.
{"formula": "SiC", "space_group": "P6_3mc", "property": "a dopant's or impurity's charge states, levels and formation energy", "of": {"defect": "K on C's site", "site": ["C", "2b", "1/3", "2/3", 0.4381]}, "series": ["Guests on C's site in SiC (P6_3mc)", "K on C's site in different crystals"], "results": {"r²SCAN": {"method": {"name": "r²SCAN supercell at one k-point, searched from several starting structures in PBEsol, corrected for its size, and set against HSE06's band edges, with the energies of the states that are stable or nearly so from a larger supercell of 184 atoms", "program": "VASP 6.6.1 for the supercells and the alignment of the band edges, and our DFT code for the host's permittivities, gap in HSE06 and competing phases, with our own scripts for the search, the relaxations and the size correction", "known_error": "As it's run here, against 16 measured levels of s and p elements on a site (12 in Si or Ge), this method was 0.09 eV off on average, or 7% of the gap (34% at worst), where guessing mid-gap is 31% off. That passed our mark. It gave no value for 2 more. The tests of the method as it's run here weren't blind: the calculation, and our rules for which values count, were refined after results on those cases had been seen, though nothing was fitted to them. Formation energies were checked only for 8 interstitial 3d metals in Si, and were 0.43 eV (16%) from measured ones on average, and mostly too low.", "formation_energies": "They are VASP's, all lowered by 0.03 eV, which is our DFT code's difference from it on single points at a charge of +1, each with its own elements. That is because VASP's PAW files here are lighter. At a charge of +5 the shifted energy still lies about 0.10 eV above our DFT code's."}, "values": {"host_band_gap_in_HSE06_eV": 3.14, "stable_charges": [5, 4, 3, 2, 1, 0, -1, -2], "transition_levels": [{"charges": "+5/+4", "above_valence_band_eV": 0.45, "below_conduction_band_eV": 2.69}, {"charges": "+4/+3", "above_valence_band_eV": 1.03, "below_conduction_band_eV": 2.11}, {"charges": "+3/+2", "above_valence_band_eV": 1.16, "below_conduction_band_eV": 1.98}, {"charges": "+2/+1", "above_valence_band_eV": 1.45, "below_conduction_band_eV": 1.69}, {"charges": "+1/0", "above_valence_band_eV": 2.38, "below_conduction_band_eV": 0.76}, {"charges": "0/-1", "above_valence_band_eV": 2.5, "below_conduction_band_eV": 0.63}, {"charges": "-1/-2", "above_valence_band_eV": 2.89, "below_conduction_band_eV": 0.25}], "formation_energy_with_fermi_level_at_valence_band_top_eV": {"+5": 5.65, "+4": 6.11, "+3": 7.14, "+2": 8.3, "+1": 9.74, "0": 12.12, "-1": 14.63, "-2": 17.52, "-3": 20.96}, "formation_energy_with_fermi_level_in_mid_gap_eV": 11.31, "growth_for_these_energies": {"favours_the_defect": "most", "chemical_potentials_from_elements_at_0_K_eV": {"K": -0.28, "C": -0.59}, "in_equilibrium_with": ["solid KSi from the Materials Project"]}, "unpaired_electrons": {"+5": 0, "+4": 1, "+3": null, "+2": 1, "+1": 2, "0": null, "-1": 2, "-2": 1}}, "bader_charges": {"method": "Bader's partition of r²SCAN's density in our DFT code, on VASP's structures and spins, in units of e. They are usually much smaller than formal charges.", "by_the_cell's_charge": {"+5": {"guest": 0.7, "atom_that_it_replaces": -2.89, "nearest_neighbours": [{"element": "Si", "count": 4, "mean_charge": 2.79, "in_the_perfect_crystal": 2.89}, {"element": "C", "count": 9, "mean_charge": -2.87, "in_the_perfect_crystal": -2.89}]}, "+4": {"guest": 0.7, "atom_that_it_replaces": -2.89, "nearest_neighbours": [{"element": "Si", "count": 4, "mean_charge": 2.69, "in_the_perfect_crystal": 2.89}, {"element": "C", "count": 12, "mean_charge": -2.9, "in_the_perfect_crystal": -2.89}]}, "+3": {"guest": 0.7, "atom_that_it_replaces": -2.89, "nearest_neighbours": [{"element": "Si", "count": 4, "mean_charge": 2.59, "in_the_perfect_crystal": 2.89}, {"element": "C", "count": 11, "mean_charge": -2.92, "in_the_perfect_crystal": -2.89}]}, "+2": {"guest": 0.7, "atom_that_it_replaces": -2.89, "nearest_neighbours": [{"element": "Si", "count": 4, "mean_charge": 2.48, "in_the_perfect_crystal": 2.89}, {"element": "C", "count": 12, "mean_charge": -2.93, "in_the_perfect_crystal": -2.89}]}, "+1": {"guest": 0.7, "atom_that_it_replaces": -2.89, "nearest_neighbours": [{"element": "Si", "count": 4, "mean_charge": 2.34, "in_the_perfect_crystal": 2.89}, {"element": "C", "count": 12, "mean_charge": -2.94, "in_the_perfect_crystal": -2.89}]}, "0": {"guest": 0.7, "atom_that_it_replaces": -2.89, "nearest_neighbours": [{"element": "Si", "count": 4, "mean_charge": 2.22, "in_the_perfect_crystal": 2.89}, {"element": "C", "count": 12, "mean_charge": -2.95, "in_the_perfect_crystal": -2.89}]}, "−1": {"guest": 0.7, "atom_that_it_replaces": -2.89, "nearest_neighbours": [{"element": "Si", "count": 4, "mean_charge": 2.09, "in_the_perfect_crystal": 2.89}, {"element": "C", "count": 12, "mean_charge": -2.96, "in_the_perfect_crystal": -2.89}]}, "−2": {"guest": 0.69, "atom_that_it_replaces": -2.89, "nearest_neighbours": [{"element": "Si", "count": 4, "mean_charge": 1.94, "in_the_perfect_crystal": 2.89}, {"element": "C", "count": 12, "mean_charge": -2.97, "in_the_perfect_crystal": -2.89}]}}}, "second_code": {"method": "Our DFT code repeated the stable states in r²SCAN as single points on VASP's structures and spins, with its own PAW files and its own energies of the elements. It then searched each for a lower electronic state, with the spin free and the atoms held. The structures, the band edges, any change in a larger supercell and any hydrogen-like estimate are taken from the first calculation, so those aren't checked.", "levels_above_valence_band": {"(+5/+4)": {"VASP_eV": 0.45, "dft_eV": 0.49, "difference_as_percent_of_the_gap": 1.3}, "(+4/+3)": {"VASP_eV": 1.03, "dft_eV": 1.06, "difference_as_percent_of_the_gap": 0.8}, "(+3/+2)": {"VASP_eV": 1.16, "dft_eV": 1.17, "difference_as_percent_of_the_gap": 0.2}, "(+2/+1)": {"VASP_eV": 1.45, "dft_eV": 1.48, "difference_as_percent_of_the_gap": 0.9}, "(+1/0)": {"VASP_eV": 2.38, "dft_eV": 2.38, "difference_as_percent_of_the_gap": 0.0}, "(0/−1)": {"VASP_eV": 2.5, "dft_eV": 2.49, "difference_as_percent_of_the_gap": -0.4}, "(−1/−2)": {"VASP_eV": 2.89, "dft_eV": 2.87, "difference_as_percent_of_the_gap": -0.7}}, "formation_energy_from_the_elements_in_mid_gap": {"VASP_eV": 11.65, "dft_eV": 11.62, "difference_as_percent": -0.3}, "search_by_charge": {"+5": "It found no state more than 0.05 eV lower.", "+4": "It found no state more than 0.05 eV lower.", "+3": "It found no state more than 0.05 eV lower.", "+2": "It found no state more than 0.05 eV lower.", "+1": "It found no state more than 0.05 eV lower.", "0": "It found no state more than 0.05 eV lower.", "−1": "It found no state more than 0.05 eV lower.", "−2": "It found no state more than 0.05 eV lower."}}, "g0w0": {"method": "Our DFT code ran G₀W₀ from r²SCAN, without spin–orbit coupling, on the host's own cell, with a k-mesh of 6×6×2, and on the defect's closed shells, with the supercell's 96 sites and one k-point. A closed shell's quasiparticle gives the level with the atoms held, and our own code corrects that for the cell's size, taking its charge as a point. VASP's energy of the relaxation that follows is added where an electron leaves, and subtracted where one arrives. A level that takes several electrons at once is the mean of its steps. These levels weren't converged in the cell's size or checked against measurements, and a d or f level can depend strongly on the functional from which G₀W₀ starts.", "host's_gap_eV": 3.47, "levels": {"(+5/+4)": {"r²SCAN's_level_as_percent_of_HSE06's_gap": 14, "G₀W₀'s_level_above_its_valence_band_eV": 0.48, "as_percent_of_its_gap": 14, "steps": [{"from_charge": 5, "to_charge": 4, "G₀W₀'s_level_with_the_atoms_held_eV": 0.43, "r²SCAN's_relaxation_energy_in_the_first_supercell_eV": 0.22, "change_in_a_larger_supercell_eV": 0.28}]}, "(+4/+3)": {"r²SCAN's_level_as_percent_of_HSE06's_gap": 33, "G₀W₀'s_level_above_its_valence_band_eV": 0.92, "as_percent_of_its_gap": 26, "steps": [{"from_charge": 3, "to_charge": 4, "G₀W₀'s_level_with_the_atoms_held_eV": 0.45, "r²SCAN's_relaxation_energy_in_the_first_supercell_eV": 0.2, "change_in_a_larger_supercell_eV": 0.27}]}, "(+3/+2)": {"r²SCAN's_level_as_percent_of_HSE06's_gap": 37, "G₀W₀'s_level_above_its_valence_band_eV": 1.24, "as_percent_of_its_gap": 36, "steps": [{"from_charge": 3, "to_charge": 2, "G₀W₀'s_level_with_the_atoms_held_eV": 1.62, "r²SCAN's_relaxation_energy_in_the_first_supercell_eV": 0.38, "change_in_a_larger_supercell_eV": -0.01}]}}}}, "HSE06": {"method": {"name": "HSE06 supercell at one k-point, with the atoms relaxed from where r²SCAN left them after a search in PBEsol, and corrected for its size, with r²SCAN's changes of energy in a larger supercell of 184 atoms", "program": "Our DFT code, after the semilocal runs in VASP 6.6.1, with our own scripts for the search, the relaxations and the size correction", "known_error": "As it's run here, against 18 measured levels of s and p elements on a site (13 in Si or Ge), this method was 0.08 eV off on average, or 9% of the gap (36% at worst), and mostly too high, where guessing mid-gap is 32% off. That passed our mark. The tests of the method as it's run here weren't blind: the calculation, and our rules for which values count, were refined after results on those cases had been seen, though nothing was fitted to them."}, "values": {"host_band_gap_eV": 3.14, "stable_charges": [5, 4, 3, 2, 1, 0, -1, -2], "transition_levels": [{"charges": "+5/+4", "above_valence_band_eV": 0.54, "below_conduction_band_eV": 2.59}, {"charges": "+4/+3", "above_valence_band_eV": 1.02, "below_conduction_band_eV": 2.11}, {"charges": "+3/+2", "above_valence_band_eV": 1.15, "below_conduction_band_eV": 1.99}, {"charges": "+2/+1", "above_valence_band_eV": 1.44, "below_conduction_band_eV": 1.7}, {"charges": "+1/0", "above_valence_band_eV": 2.24, "below_conduction_band_eV": 0.9}, {"charges": "0/-1", "above_valence_band_eV": 2.44, "below_conduction_band_eV": 0.7}, {"charges": "-1/-2", "above_valence_band_eV": 2.78, "below_conduction_band_eV": 0.36}], "capture_of_a_carrier": {"charge_before": 2, "captures": "electron", "zero_phonon_line_eV": 1.7, "relaxation_energy_eV": 0.24, "mean_phonon_energy_meV": 85, "huang_rhys_factor": 2.8, "classical_barrier_to_nonradiative_capture_eV": 2.23, "emission_peak_if_radiative_eV": 1.46, "emission_width_at_300_K_eV": 0.35}}}, "DD-RSH-CAM": {"method": {"name": "DD-RSH-CAM supercell at one k-point, with the atoms relaxed from where r²SCAN left them after a search in PBEsol, and also from where the other hybrid did, and corrected for its size, with r²SCAN's changes of energy in a larger supercell of 184 atoms", "program": "Our DFT code, after the semilocal runs in VASP 6.6.1, with our own scripts for the search, the relaxations and the size correction", "known_error": "As it's run here, against 16 measured levels of s and p elements on a site (13 in Si or Ge), this method was 0.10 eV off on average, or 10% of the gap (42% at worst), and mostly too high, where guessing mid-gap is 31% off. That passed our mark. It gave no value for 2 more. The tests of the method as it's run here weren't blind: the calculation, and our rules for which values count, were refined after results on those cases had been seen, though nothing was fitted to them."}, "values": {"host_band_gap_eV": 3.34, "stable_charges": [5, 4, 3, 2, 1, 0, -1, -2], "transition_levels": [{"charges": "+5/+4", "above_valence_band_eV": 0.64, "below_conduction_band_eV": 2.7}, {"charges": "+4/+3", "above_valence_band_eV": 1.11, "below_conduction_band_eV": 2.23}, {"charges": "+3/+2", "above_valence_band_eV": 1.28, "below_conduction_band_eV": 2.06}, {"charges": "+2/+1", "above_valence_band_eV": 1.61, "below_conduction_band_eV": 1.73}, {"charges": "+1/0", "above_valence_band_eV": 2.39, "below_conduction_band_eV": 0.95}, {"charges": "0/-1", "above_valence_band_eV": 2.51, "below_conduction_band_eV": 0.83}, {"charges": "-1/-2", "above_valence_band_eV": 2.93, "below_conduction_band_eV": 0.4}], "capture_of_a_carrier": {"charge_before": 2, "captures": "electron", "zero_phonon_line_eV": 1.73, "relaxation_energy_eV": 0.23, "mean_phonon_energy_meV": 85, "huang_rhys_factor": 2.7, "classical_barrier_to_nonradiative_capture_eV": 2.44, "emission_peak_if_radiative_eV": 1.5, "emission_width_at_300_K_eV": 0.34}}}}, "formation_energy_from_the_elements_in_mid_gap": {"about": "The guest comes from its element at 0 K, and any atom that it replaces returns to its own, so no compound limits their chemical potentials. The Fermi level is in the middle of HSE06's gap, and each method has its own lowest charge there. The elements have r²SCAN's structures and magnetic orders in each method, but for weak moments and moves worth under 0.05 eV, and any change that r²SCAN found in a larger supercell is added in each. Unless it's noted otherwise, the r²SCAN and rev-vdW-DF2 values are VASP's, shifted by our DFT code's difference from it on single points in r²SCAN. The HSE06 value comes from the same code and supercells as its levels, with no dispersion forces. The rev-vdW-DF2 value comes from single points in VASP on r²SCAN's structures and spins, at each charge within 0.5 eV of the lowest in r²SCAN. HSE06's and rev-vdW-DF2's formation energies haven't been checked against measurements. The charge in mid-gap is +1 in r²SCAN, +1 in HSE06, +2 in rev-vdW-DF2.", "r²SCAN": {"program": "VASP, shifted towards our DFT code", "charge": 1, "energy_eV": 11.62}, "HSE06": {"program": "our DFT code", "charge": 1, "energy_eV": 12.04, "by_charge_with_fermi_level_at_valence_band_top_eV": {"+5": 6.31, "+4": 6.86, "+3": 7.88, "+2": 9.03, "+1": 10.47, "0": 12.71, "−1": 15.14, "−2": 17.93}}, "rev-vdW-DF2": {"program": "VASP, shifted towards our DFT code", "charge": 2, "energy_eV": 11.45}, "agreement": {"on_the_sign": "they agree", "spread_eV": 0.59, "spread_as_percent_of_the_mean_size": 5}}, "explaining_quantities": {"about": "These are for the first supercell, and the charges that came out stable, except those whose energy is only an estimate. Each functional relaxes from the last one's structure, and stops once it's predicted to gain under 8 meV more (16 in r²SCAN, after its first step), so distances may be a few hundredths of an Å off its own minimum, or still the last one's. One k-point can split bonds that should be equal, by as much as 6% for a soft centre in a narrow gap, and so a splitting of that size doesn't show a real distortion. A guest's move off its site may be false too. Orbitals are Kohn–Sham ones at the supercell's one k-point, which misses the band edges, and count from that functional's own valence-band top with no correction for the cell's charge, so they aren't transition levels. The nearest atoms needn't all be bonded.", "host_band_edges_on_r²SCAN's_structure_with_the_mean_potentials_aligned": {"r²SCAN": {"valence_band_top_eV": 0.0, "conduction_band_bottom_eV": 2.61}, "HSE06": {"valence_band_top_eV": -0.48, "conduction_band_bottom_eV": 2.66}}, "host_static_permittivity_in_r²SCAN_principal_values": [9.8, 9.8, 10.4], "r²SCAN": {"moments_and_shares": "within VASP's atomic spheres", "nearest_atoms_of_the_replaced_atom_Å": {"Si": [1.88, 1.88, 1.88, 1.89]}, "by_charge": {"+5": {"nearest_atoms_Å": {"Si": [2.55, 2.57, 2.58, 2.58], "C": [3.08, 3.08, 3.08, 3.09, 3.09, 3.09, 3.1, 3.1]}, "guest_off_its_site_Å": 0.06, "largest_move_of_a_host_atom_Å": 0.71, "the_cell's_moment_μB": 0, "highest_filled_orbital": {"eV": -0.36, "percent_on_the_guest": 0}, "lowest_empty_orbital": {"eV": 1.26, "percent_on_the_guest": 12}}, "+4": {"nearest_atoms_Å": {"Si": [2.59, 2.6, 2.6, 2.6], "C": [3.08, 3.08, 3.09, 3.09, 3.09, 3.1, 3.1, 3.12]}, "guest_off_its_site_Å": 0.03, "largest_move_of_a_host_atom_Å": 0.73, "the_cell's_moment_μB": 1, "moment_on_the_guest_μB": 0.04, "highest_filled_orbital": {"eV": 0.9, "percent_on_the_guest": 7}, "lowest_empty_orbital": {"eV": 1.5, "percent_on_the_guest": 11}}, "+3": {"is_settled": false, "nearest_atoms_Å": {"Si": [2.62, 2.62, 2.62, 2.63], "C": [3.03, 3.03, 3.05, 3.08, 3.08, 3.11, 3.11, 3.13]}, "guest_off_its_site_Å": 0.09, "largest_move_of_a_host_atom_Å": 0.77, "the_cell's_moment_μB": 0, "highest_filled_orbital": {"eV": 1.15, "percent_on_the_guest": 7}, "lowest_empty_orbital": {"eV": 1.79, "percent_on_the_guest": 12}}, "+2": {"nearest_atoms_Å": {"Si": [2.64, 2.64, 2.65, 2.65], "C": [3.08, 3.08, 3.09, 3.09, 3.11, 3.11, 3.11, 3.13]}, "guest_off_its_site_Å": 0.05, "largest_move_of_a_host_atom_Å": 0.79, "the_cell's_moment_μB": 1, "moment_on_the_guest_μB": 0.02, "highest_filled_orbital": {"eV": 1.18, "percent_on_the_guest": 3}, "lowest_empty_orbital": {"eV": 1.97, "percent_on_the_guest": 6}}, "+1": {"nearest_atoms_Å": {"Si": [2.66, 2.66, 2.67, 2.67], "C": [3.1, 3.1, 3.1, 3.11, 3.11, 3.11, 3.11, 3.12]}, "guest_off_its_site_Å": 0.02, "largest_move_of_a_host_atom_Å": 0.79, "the_cell's_moment_μB": 2, "moment_on_the_guest_μB": 0.04, "highest_filled_orbital": {"eV": 1.53, "percent_on_the_guest": 4}, "lowest_empty_orbital": {"eV": 2.32, "percent_on_the_guest": 6}}, "0": {"is_settled": false, "nearest_atoms_Å": {"Si": [2.69, 2.69, 2.69, 2.69], "C": [3.1, 3.1, 3.1, 3.1, 3.1, 3.11, 3.11, 3.11]}, "guest_off_its_site_Å": 0.02, "largest_move_of_a_host_atom_Å": 0.82, "the_cell's_moment_μB": 3, "moment_on_the_guest_μB": 0.05, "highest_filled_orbital": {"eV": 1.71, "percent_on_the_guest": 2}, "lowest_empty_orbital": {"eV": 2.33, "percent_on_the_guest": 9}}, "-1": {"nearest_atoms_Å": {"Si": [2.7, 2.7, 2.71, 2.71], "C": [3.08, 3.09, 3.09, 3.11, 3.11, 3.11, 3.11, 3.12]}, "guest_off_its_site_Å": 0.05, "largest_move_of_a_host_atom_Å": 0.86, "the_cell's_moment_μB": 2, "moment_on_the_guest_μB": 0.03, "highest_filled_orbital": {"eV": 1.7, "percent_on_the_guest": 3}, "lowest_empty_orbital": {"eV": 2.46, "percent_on_the_guest": 5}}, "-2": {"nearest_atoms_Å": {"Si": [2.71, 2.71, 2.71, 2.72], "C": [3.06, 3.08, 3.08, 3.09, 3.1, 3.1, 3.11, 3.12]}, "guest_off_its_site_Å": 0.05, "largest_move_of_a_host_atom_Å": 0.84, "the_cell's_moment_μB": 1, "moment_on_the_guest_μB": 0.02, "highest_filled_orbital": {"eV": 1.96, "percent_on_the_guest": 3}, "lowest_empty_orbital": {"eV": 2.64, "percent_on_the_guest": 7}}}}, "HSE06": {"moments_and_shares": "Hirshfeld's and Voronoi's, in our DFT code", "nearest_atoms_of_the_replaced_atom_Å": {"Si": [1.88, 1.88, 1.88, 1.89]}, "by_charge": {"+5": {"nearest_atoms_Å": {"Si": [2.56, 2.57, 2.57, 2.58], "C": [3.08, 3.08, 3.09, 3.09, 3.09, 3.09, 3.09, 3.1]}, "guest_off_its_site_Å": 0.05, "largest_move_of_a_host_atom_Å": 0.71, "the_cell's_moment_μB": 0, "highest_filled_orbital": {"eV": -0.37, "percent_on_the_guest": 0}, "lowest_empty_orbital": {"eV": 1.86, "percent_on_the_guest": 3}}, "+4": {"nearest_atoms_Å": {"Si": [2.58, 2.58, 2.59, 2.6], "C": [3.08, 3.08, 3.08, 3.08, 3.1, 3.1, 3.1, 3.12]}, "guest_off_its_site_Å": 0.03, "largest_move_of_a_host_atom_Å": 0.72, "the_cell's_moment_μB": 1, "moment_on_the_guest_μB": 0.03, "highest_filled_orbital": {"eV": 1.37, "percent_on_the_guest": 2}, "lowest_empty_orbital": {"eV": 2.06, "percent_on_the_guest": 3}}, "+3": {"nearest_atoms_Å": {"Si": [2.6, 2.6, 2.62, 2.63], "C": [3.03, 3.03, 3.06, 3.08, 3.08, 3.11, 3.11, 3.13]}, "guest_off_its_site_Å": 0.09, "largest_move_of_a_host_atom_Å": 0.76, "the_cell's_moment_μB": 0, "highest_filled_orbital": {"eV": 1.57, "percent_on_the_guest": 2}, "lowest_empty_orbital": {"eV": 2.37, "percent_on_the_guest": 3}}, "+2": {"nearest_atoms_Å": {"Si": [2.62, 2.63, 2.63, 2.64], "C": [3.08, 3.08, 3.09, 3.09, 3.11, 3.11, 3.11, 3.14]}, "guest_off_its_site_Å": 0.06, "largest_move_of_a_host_atom_Å": 0.79, "the_cell's_moment_μB": 1, "moment_on_the_guest_μB": 0.02, "highest_filled_orbital": {"eV": 1.52, "percent_on_the_guest": 2}, "lowest_empty_orbital": {"eV": 2.53, "percent_on_the_guest": 3}}, "+1": {"nearest_atoms_Å": {"Si": [2.65, 2.66, 2.66, 2.66], "C": [3.1, 3.1, 3.1, 3.11, 3.11, 3.12, 3.12, 3.12]}, "guest_off_its_site_Å": 0.02, "largest_move_of_a_host_atom_Å": 0.78, "the_cell's_moment_μB": 2, "moment_on_the_guest_μB": 0.04, "highest_filled_orbital": {"eV": 1.78, "percent_on_the_guest": 2}, "lowest_empty_orbital": {"eV": 2.83, "percent_on_the_guest": 2}}, "0": {"nearest_atoms_Å": {"Si": [2.42, 2.42, 2.66, 2.7, 2.88, 2.88], "C": [2.6, 2.6, 2.6, 2.6]}, "guest_off_its_site_Å": 0.9, "largest_move_of_a_host_atom_Å": 0.94, "the_cell's_moment_μB": 1, "moment_on_the_guest_μB": 0.0, "highest_filled_orbital": {"eV": 1.99, "percent_on_the_guest": 1}, "lowest_empty_orbital": {"eV": 2.99, "percent_on_the_guest": 1}}, "-1": {"nearest_atoms_Å": {"Si": [2.69, 2.69, 2.69, 2.69], "C": [3.09, 3.09, 3.09, 3.11, 3.11, 3.11, 3.11, 3.11]}, "guest_off_its_site_Å": 0.05, "largest_move_of_a_host_atom_Å": 0.84, "the_cell's_moment_μB": 2, "moment_on_the_guest_μB": 0.04, "highest_filled_orbital": {"eV": 1.92, "percent_on_the_guest": 2}, "lowest_empty_orbital": {"eV": 3.01, "percent_on_the_guest": 2}}, "-2": {"nearest_atoms_Å": {"Si": [2.7, 2.7, 2.71, 2.71], "C": [3.06, 3.08, 3.09, 3.1, 3.1, 3.1, 3.11, 3.12]}, "guest_off_its_site_Å": 0.06, "largest_move_of_a_host_atom_Å": 0.84, "the_cell's_moment_μB": 1, "moment_on_the_guest_μB": 0.02, "highest_filled_orbital": {"eV": 2.19, "percent_on_the_guest": 1}, "lowest_empty_orbital": {"eV": 3.12, "percent_on_the_guest": 3}}}}, "DD-RSH-CAM": {"moments_and_shares": "Hirshfeld's and Voronoi's, in our DFT code", "nearest_atoms_of_the_replaced_atom_Å": {"Si": [1.88, 1.88, 1.88, 1.89]}, "by_charge": {"+5": {"nearest_atoms_Å": {"Si": [2.56, 2.57, 2.57, 2.58], "C": [3.08, 3.08, 3.09, 3.09, 3.09, 3.09, 3.09, 3.1]}, "guest_off_its_site_Å": 0.05, "largest_move_of_a_host_atom_Å": 0.71, "the_cell's_moment_μB": 0, "highest_filled_orbital": {"eV": -0.37, "percent_on_the_guest": 0}, "lowest_empty_orbital": {"eV": 2.1, "percent_on_the_guest": 3}}, "+4": {"nearest_atoms_Å": {"Si": [2.58, 2.58, 2.59, 2.6], "C": [3.08, 3.08, 3.08, 3.09, 3.09, 3.1, 3.1, 3.12]}, "guest_off_its_site_Å": 0.03, "largest_move_of_a_host_atom_Å": 0.72, "the_cell's_moment_μB": 1, "moment_on_the_guest_μB": 0.03, "highest_filled_orbital": {"eV": 1.32, "percent_on_the_guest": 2}, "lowest_empty_orbital": {"eV": 2.29, "percent_on_the_guest": 3}}, "+3": {"nearest_atoms_Å": {"Si": [2.6, 2.6, 2.62, 2.63], "C": [3.03, 3.03, 3.05, 3.08, 3.08, 3.11, 3.11, 3.13]}, "guest_off_its_site_Å": 0.09, "largest_move_of_a_host_atom_Å": 0.75, "the_cell's_moment_μB": 0, "highest_filled_orbital": {"eV": 1.51, "percent_on_the_guest": 2}, "lowest_empty_orbital": {"eV": 2.61, "percent_on_the_guest": 3}}, "+2": {"nearest_atoms_Å": {"Si": [2.62, 2.62, 2.64, 2.64], "C": [3.08, 3.08, 3.09, 3.09, 3.11, 3.11, 3.11, 3.13]}, "guest_off_its_site_Å": 0.05, "largest_move_of_a_host_atom_Å": 0.79, "the_cell's_moment_μB": 1, "moment_on_the_guest_μB": 0.02, "highest_filled_orbital": {"eV": 1.52, "percent_on_the_guest": 2}, "lowest_empty_orbital": {"eV": 2.89, "percent_on_the_guest": 3}}, "+1": {"nearest_atoms_Å": {"Si": [2.65, 2.66, 2.66, 2.66], "C": [3.1, 3.1, 3.1, 3.11, 3.11, 3.12, 3.12, 3.12]}, "guest_off_its_site_Å": 0.02, "largest_move_of_a_host_atom_Å": 0.78, "the_cell's_moment_μB": 2, "moment_on_the_guest_μB": 0.04, "highest_filled_orbital": {"eV": 1.81, "percent_on_the_guest": 2}, "lowest_empty_orbital": {"eV": 3.08, "percent_on_the_guest": 2}}, "0": {"nearest_atoms_Å": {"Si": [2.67, 2.68, 2.68, 2.68], "C": [3.1, 3.1, 3.1, 3.1, 3.1, 3.11, 3.11, 3.11]}, "guest_off_its_site_Å": 0.02, "largest_move_of_a_host_atom_Å": 0.8, "the_cell's_moment_μB": 3, "moment_on_the_guest_μB": 0.06, "highest_filled_orbital": {"eV": 1.94, "percent_on_the_guest": 1}, "lowest_empty_orbital": {"eV": 3.08, "percent_on_the_guest": 2}}, "-1": {"nearest_atoms_Å": {"Si": [2.69, 2.69, 2.69, 2.69], "C": [3.09, 3.09, 3.09, 3.11, 3.11, 3.11, 3.11, 3.11]}, "guest_off_its_site_Å": 0.05, "largest_move_of_a_host_atom_Å": 0.84, "the_cell's_moment_μB": 2, "moment_on_the_guest_μB": 0.04, "highest_filled_orbital": {"eV": 1.93, "percent_on_the_guest": 2}, "lowest_empty_orbital": {"eV": 3.28, "percent_on_the_guest": 2}}, "-2": {"nearest_atoms_Å": {"Si": [2.7, 2.7, 2.7, 2.71], "C": [3.06, 3.07, 3.09, 3.1, 3.1, 3.1, 3.11, 3.12]}, "guest_off_its_site_Å": 0.06, "largest_move_of_a_host_atom_Å": 0.84, "the_cell's_moment_μB": 1, "moment_on_the_guest_μB": 0.02, "highest_filled_orbital": {"eV": 2.21, "percent_on_the_guest": 1}, "lowest_empty_orbital": {"eV": 3.37, "percent_on_the_guest": 3}}}}}, "structure": {"host": {"relaxed_in": "r²SCAN", "relaxed_by": "our DFT code", "cell": {"a": 3.078, "c": 10.077}, "sites": [["Si", "2a", 0, 0, 0], ["Si", "2b", "1/3", "2/3", 0.2501], ["C", "2a", 0, 0, 0.1874], ["C", "2b", "1/3", "2/3", 0.4381]], "starting_structure": "a calculated one from the Alexandria database"}, "defect_in_r²SCAN": {"supercell_vectors_Å": [[0.0, 0.0, 10.077], [9.233, 5.331, 0.0], [0.0, 10.662, 0.0]], "the_16_nearest_atoms_from_the_guest_by_charge_Å": {"+5": [["Si", -0.01, 0.0, -2.55], ["Si", 2.08, 1.2, 0.91], ["Si", -2.09, 1.2, 0.91], ["Si", -0.01, -2.41, 0.91], ["C", 1.55, 0.89, -2.51], ["C", -0.01, -1.8, -2.5], ["C", -1.56, 0.89, -2.5], ["C", 3.09, 0.0, 0.04], ["C", 1.54, 2.68, 0.04], ["C", 1.54, -2.68, 0.04], ["C", -1.56, 2.68, 0.04], ["C", -1.56, -2.68, 0.04], ["C", -3.1, 0.0, 0.04], ["C", 1.54, 0.89, 2.59], ["C", -0.01, -1.79, 2.59], ["C", -1.55, 0.89, 2.59]], "+4": [["Si", 0.01, 0.01, -2.59], ["Si", 0.02, -2.46, 0.84], ["Si", -2.12, 1.24, 0.84], ["Si", 2.13, 1.23, 0.83], ["C", -1.53, 0.9, 2.51], ["C", 0.01, -1.78, 2.51], ["C", -3.09, 0.0, -0.04], ["C", -1.54, -2.67, -0.04], ["C", 1.56, 0.9, 2.51], ["C", -1.53, 2.7, -0.05], ["C", 1.57, -2.68, -0.05], ["C", 1.56, 2.7, -0.04], ["C", 3.12, 0.0, -0.04], ["C", -1.54, 0.9, -2.58], ["C", 0.01, -1.79, -2.58], ["C", 1.57, 0.91, -2.58]], "+3, not settled": [["Si", -2.15, 1.27, 0.8], ["Si", 0.03, -2.49, 0.8], ["Si", 0.02, 0.01, -2.62], ["Si", 2.17, 1.25, 0.79], ["C", -1.52, 0.9, 2.47], ["C", 0.02, -1.77, 2.47], ["C", 1.56, 0.9, 2.46], ["C", -3.08, 0.0, -0.1], ["C", -1.54, -2.67, -0.1], ["C", -1.51, 2.71, -0.1], ["C", 1.59, -2.67, -0.1], ["C", 1.57, 2.71, -0.1], ["C", 3.13, 0.0, -0.1], ["C", -1.53, 0.91, -2.63], ["C", 0.02, -1.78, -2.63], ["C", 1.58, 0.91, -2.63]], "+2": [["Si", -2.13, 1.26, 0.92], ["Si", 0.03, -2.48, 0.92], ["Si", 0.02, 0.01, -2.65], ["Si", 2.16, 1.24, 0.91], ["C", -3.08, -0.01, 0.03], ["C", -1.55, -2.67, 0.03], ["C", -1.56, 0.92, -2.5], ["C", 0.02, -1.81, -2.5], ["C", -1.51, 2.71, 0.02], ["C", 1.59, -2.67, 0.02], ["C", 1.61, 0.92, -2.5], ["C", 1.56, 2.71, 0.03], ["C", -1.52, 0.9, 2.59], ["C", 3.13, 0.0, 0.03], ["C", 0.02, -1.77, 2.59], ["C", 1.56, 0.9, 2.58]], "+1": [["Si", 2.17, 1.26, 0.91], ["Si", -0.01, 0.0, -2.66], ["Si", -0.02, -2.51, 0.91], ["Si", -2.18, 1.25, 0.91], ["C", 1.52, 2.7, 0.0], ["C", 3.1, -0.02, 0.0], ["C", 1.56, -2.68, 0.0], ["C", 1.57, 0.91, -2.52], ["C", -1.59, -2.68, 0.0], ["C", -0.01, -1.82, -2.52], ["C", -1.55, 2.7, 0.0], ["C", -3.12, -0.02, 0.0], ["C", -1.59, 0.91, -2.52], ["C", 1.52, 0.89, 2.58], ["C", -0.01, -1.77, 2.58], ["C", -1.55, 0.89, 2.58]], "0, not settled": [["Si", 0.0, -2.54, 0.88], ["Si", 2.2, 1.27, 0.88], ["Si", 0.0, 0.0, -2.69], ["Si", -2.2, 1.28, 0.88], ["C", 0.0, -1.76, 2.55], ["C", -1.53, 0.89, 2.55], ["C", 1.54, 0.89, 2.54], ["C", -1.58, -2.67, -0.04], ["C", 1.58, -2.67, -0.05], ["C", -3.11, -0.02, -0.04], ["C", -1.53, 2.71, -0.05], ["C", 3.11, -0.02, -0.04], ["C", 1.54, 2.71, -0.04], ["C", 0.0, -1.82, -2.56], ["C", -1.58, 0.92, -2.56], ["C", 1.59, 0.92, -2.56]], "-1": [["Si", 2.19, 1.27, 0.95], ["Si", -0.01, 0.0, -2.7], ["Si", -0.01, -2.54, 0.95], ["Si", -2.2, 1.27, 0.94], ["C", 1.59, 0.92, -2.47], ["C", -0.01, -1.84, -2.47], ["C", -1.6, 0.92, -2.48], ["C", 3.11, -0.03, 0.03], ["C", 1.58, -2.68, 0.02], ["C", 1.53, 2.71, 0.03], ["C", -1.53, 2.71, 0.03], ["C", -1.59, -2.68, 0.03], ["C", -3.12, -0.03, 0.03], ["C", 1.52, 0.88, 2.61], ["C", -0.01, -1.77, 2.61], ["C", -1.54, 0.88, 2.61]], "-2": [["Si", 2.19, 1.29, 0.93], ["Si", -0.04, 0.01, -2.71], ["Si", -2.22, 1.27, 0.91], ["Si", -0.04, -2.55, 0.94], ["C", 3.06, -0.03, -0.01], ["C", 1.46, 2.71, -0.01], ["C", 1.55, -2.66, -0.01], ["C", 1.56, 0.93, -2.5], ["C", -0.04, -1.83, -2.5], ["C", -1.63, -2.64, -0.01], ["C", 1.47, 0.89, 2.59], ["C", -0.05, -1.73, 2.59], ["C", -1.64, 0.93, -2.48], ["C", -1.58, 2.73, 0.01], ["C", -3.16, -0.01, 0.01], ["C", -1.58, 0.9, 2.59]]}}}, "notes": {"on all the methods": ["Charges from +5 to −3 were calculated, in a supercell of 96 atoms whose images lie 10.1 Å apart. There, at one mean-value k-point, away from Γ, VASP relaxed 153 defect structures with PBEsol, and then, with r²SCAN, the best at each charge that the defect held. A relaxation stops, often at its first step in the second functional, once it is predicted to gain under 4 meV more in the first or 8 meV in the second (16 after its first step), and that gain is counted. One that runs out of steps may have up to 50 meV left. The size correction (after Kumagai and Oba) uses a static permittivity of 9.8 to 10.4 by axis. Of the structures in PBEsol, 76 began from random distortions on the reported site, at charges of +5, +4, +3, +2, +1, 0, −1, −2 and −3. Where PBEsol left other forms near the best there, the lowest few were relaxed in r²SCAN too. That stage found no clearly lower state that is counted. Since the first supercell's size can decide between close structures, one more of them, at a charge of +2, was relaxed in r²SCAN in a larger one too. No clearly lower state came of that. Each of two sites of C had its own search through the charges. The numbers here are for the site C2, on which the defect costs least in r²SCAN, to within 0.05 eV, at a charge of 0.", "The levels on the other site are only for information, and are from r²SCAN's energies in the first supercell, counted from HSE06's valence-band top. On C1 it costs 0.65 eV less in mid-gap, and has (+5/+4) at 0.13 eV; (+4/+3) at 0.79 eV; (+3/+2) at 0.99 eV; (+2/+1) at 2.14 eV; (+1/−1) unsettled at 2.87 eV. So a lower state on another site may have been missed.", "Only the nearest neighbours are listed, so longer bonds may be left out.", "An element's sites are numbered in the order in which the structure lists them.", "Every value leaves out spin–orbit coupling, which in r²SCAN hardly changes the host's gap.", "The host was relaxed with its symmetry kept. On a coarser k-mesh that both codes took, VASP's gap with the supercell's PAW files differs from our DFT code's in HSE06 by +0.004 eV (+0.1%), and in DD-RSH-CAM by +0.027 eV (+0.8%).", "DD-RSH-CAM's share of exact exchange comes from the electronic permittivity in r²SCAN, and wasn't made self-consistent. Fitted to the screening in the random-phase approximation on r²SCAN's bands, its inverse range is 1.45 Å⁻¹.", "The search can still miss a lower structure. In 91 settled defects of a random sample, twelve further random starting structures at each charge that they held lowered the least energy at some Fermi level by over 0.1 eV in 11, in r²SCAN's first supercell. The median of those falls was 0.4 eV (17% of the gap), and the largest 1.9 eV. Counting unstable charges too, 27 of 424 states fell by over 0.1 eV. This record's values include no such further random structures.", "To scale any error here, 0.1 eV is 3.2% of this crystal's gap in HSE06. The tests and other runs of ours that the methods' notes cite mostly used earlier builds of the programs."], "on r²SCAN": ["Aligned by the mean electrostatic potential, HSE06's valence-band top lies 0.48 eV below r²SCAN's, and its conduction-band bottom 0.05 eV above r²SCAN's, whose gap is 2.61 eV with the supercell's settings. Unless it is said below, a deep level stays put while those edges move, so its depth changes by that edge's shift.", "With r²SCAN, VASP also relaxed the states that are stable or nearly so in a larger supercell, of 184 atoms whose images lie 13.0 Å apart, and corrected them likewise. That changed their energies by −0.29 eV at +5, −0.01 eV at +4, +0.25 eV at +3, +0.25 eV at +2, +0.01 eV at +1, +0.01 eV at 0, −0.06 eV at −1 and −0.27 eV at −2. The results include those changes, while the structures are the first cell's. Any other charge takes the change of the nearest one that was repeated. Counting from the valence-band top, the first cell alone gave (+5/+4) at 0.17 eV; (+4/+3) at 0.77 eV; (+3/+2) at 1.16 eV; (+2/+1) at 1.68 eV; (+1/0) at 2.38 eV; (0/−1) at 2.58 eV; (−1/−2) at 3.10 eV. A still larger cell might move (+5/+4), (+4/+3), (+2/+1), (−1/−2) and the formation energy by up to as much again, either way.", "At a charge of −1, with two unpaired electrons and 45% of the atoms' spin on three Si, it has 4 Si at 2.70 Å and 12 C at 3.08 to 3.15 Å, where C had 4 Si at 1.89 Å and 12 C at 3.08 Å, and 4 Si atoms have moved 0.8 to 0.9 Å away from the defect's site. At a charge of 0, with three unpaired electrons and 45% of the atoms' spin on four Si, it has 4 Si at 2.69 Å and 12 C at 3.10 to 3.15 Å, where C had 4 Si at 1.89 Å and 12 C at 3.08 Å, and 4 Si atoms have moved 0.8 Å away from the defect's site. At a charge of +1, with two unpaired electrons and 55% of the atoms' spin on four Si, it has 4 Si at 2.67 Å and 12 C at 3.10 to 3.14 Å, where C had 4 Si at 1.89 Å and 12 C at 3.08 Å, and 4 Si atoms have moved 0.8 Å away from the defect's site. At a charge of +2, with one unpaired electron and 45% of the atoms' spin on one Si, it has 4 Si at 2.65 Å and 12 C at 3.08 to 3.15 Å, where C had 4 Si at 1.89 Å and 12 C at 3.08 Å, and 4 Si atoms have moved 0.7 to 0.8 Å away from the defect's site.", "That relaxation includes its change of +0.02 eV from the first supercell to the larger one in r²SCAN, since that cell changed the two charges' energies unequally. Of the first supercell's 0.17 eV, 0.08 eV is the correction for the cell's size, mostly for the ions' polarisation beyond it. The motion and its forces are only those within the cell. By the forces that set off that motion, the phonons' mean energy is 89 meV, and so the Huang–Rhys factor is 2.1. That makes the band 0.30 eV wide at half its height in the cold, and 0.31 eV at 300 K. The two states' parabolas cross 3.1 eV up, which is the classical barrier to capture without light. Any error in HSE06's gap passes into these energies. Stiff modes rule the phonons' mean energy, so the Huang–Rhys factor is a lower bound. In our tests of an earlier version of this method in GaN, emission peaks were 0.15 to 0.9 eV too low, or 4 to 26% of its gap.", "The spin isn't settled, since in the first supercell, with two unpaired electrons the charge of +3 lies only about 0.08 eV higher than with none; and with one unpaired electron the charge of 0 lies only about 0.08 eV higher than with three. That near the conduction-band bottom, and at so high a charge, (−1/−2) may not lie in the gap at all, given the error of the correction for the cell's size. At a charge of +5 the correction for the cell's size is 5.0 eV. It takes the charge as a point, and hasn't been tested here at so high a charge, so what rests on that state is less sure than usual.", "The supercell's shape and volume were held, and the strain around this K reaches its images, so the formation energies may be too high or too low.", "The size correction reaches 5.0 eV in the first supercell, so the energy at a charge of +5, +4 and +3 is less sure. The level (+5/+4) lies inside r²SCAN's own valence band, and would leave the gap if it moved with that edge to HSE06's. The charges +3 and 0 are stable by 0.06 eV at most, which is within this method's error, so they may not all be stable. Its structure at a charge of +5, +4 and +3 isn't described here, and may differ by bonds that are broken or made. HSE06 often makes so wide a gap too narrow, by a few tenths of an eV or, in the widest, by over 2 eV, so levels may lie further from one edge or both than is given, and one just inside the true gap may be missed. The edges' error also passes into the formation energies of charged states, and of those with a shallow or localised carrier.", "The chemical potentials rest on energies at 0 K in r²SCAN, by our DFT code, of the elements, the host and any competing phases, each relaxed within its symmetry and searched for lower magnetic states in small cells. Those phases were picked from lists of known and predicted crystals by earlier calculations and learned potentials' estimates, so one may have been missed. Unmeasured cells that seem to be only the host with a little of the guest weren't counted.", "The formation energy depends only on the difference between the two chemical potentials, and other pairs may give the same."], "on HSE06": ["Our DFT code then relaxed the perfect cell and twelve of the defect's structures in HSE06, on the same lattice. The perfect cell's atoms hardly moved. The valence-band top and the gap of 3.14 eV are HSE06's by our DFT code for the crystal's own cell, whose atoms were relaxed likewise, but on a k-mesh and with its symmetry kept. That hardly changed the gap.", "At each structure's end our DFT code searched for a lower electronic state, with the net spin free. The atoms were held in that search, so it can miss a state that is lower only once they have moved. For the states that count it found none more than 0.03 eV lower.", "With r²SCAN, VASP also relaxed the states that are stable or nearly so in a larger supercell, of 184 atoms whose images lie 13.0 Å apart, and corrected them likewise. That changed their energies by −0.29 eV at +5, −0.01 eV at +4, +0.25 eV at +3, +0.25 eV at +2, +0.01 eV at +1, +0.01 eV at 0, −0.06 eV at −1 and −0.27 eV at −2. HSE06 wasn't run in that cell, and its energies at those charges are given the same changes. A still larger cell might move a level by up to as much again, either way. Any other charge takes the change of the nearest one that was repeated.", "As the Fermi level rises through the gap, the defect's charge goes from +5 to +4, then +3, then +2, then +1, then 0, then −1, then −2. (+5/+4) lies 0.54 eV above the valence-band top and 2.59 eV below the conduction-band bottom. (+4/+3) lies 1.02 eV above the valence-band top and 2.11 eV below the conduction-band bottom. (+3/+2) lies 1.15 eV above the valence-band top and 1.99 eV below the conduction-band bottom. (+2/+1) lies 1.44 eV above the valence-band top and 1.70 eV below the conduction-band bottom. (+1/0) lies 2.24 eV above the valence-band top and 0.90 eV below the conduction-band bottom. (0/−1) lies 2.44 eV above the valence-band top and 0.70 eV below the conduction-band bottom. (−1/−2) lies 2.78 eV above the valence-band top and 0.36 eV below the conduction-band bottom.", "Counting from the valence-band top, the study from r²SCAN's energies, in the same gap, has (+5/+4) at 0.45 eV; (+4/+3) at 1.03 eV; (+3/+2) at 1.16 eV; (+2/+1) at 1.45 eV; (+1/0) at 2.38 eV; (0/−1) at 2.50 eV; (−1/−2) at 2.89 eV.", "At a charge of −1, with two unpaired electrons and 31% of the atoms' spin on three Si, it has 4 Si at 2.69 Å and 12 C at 3.09 to 3.15 Å, where C had 4 Si at 1.89 Å and 12 C at 3.08 Å, and 4 Si atoms have moved 0.8 Å away from the defect's site. At a charge of 0, with one unpaired electron, it has 6 Si at 2.42 to 2.88 Å and 4 C at 2.60 Å, where C had 4 Si at 1.89 Å, and lies 0.9 Å off the site, and 2 Si atoms have moved 0.9 Å away from the defect's site. At a charge of +1, with two unpaired electrons and 35% of the atoms' spin on four Si, it has 4 Si at 2.66 Å and 12 C at 3.10 to 3.13 Å, where C had 4 Si at 1.89 Å and 12 C at 3.08 Å, and 4 Si atoms have moved 0.8 Å away from the defect's site. At a charge of +2, with one unpaired electron and 35% of the atoms' spin on three Si, it has 4 Si at 2.63 Å and 12 C at 3.08 to 3.16 Å, where C had 4 Si at 1.89 Å and 12 C at 3.08 Å, and 4 Si atoms have moved 0.7 to 0.8 Å away from the defect's site.", "The defect's own relaxation in HSE06 gained 0.00 eV at +5, 0.01 eV at +4, 0.02 eV at +3, 0.03 eV at +2, 0.02 eV at +1, 0.01 eV at 0, 0.02 eV at −1, 0.01 eV at −2 and 0.03 eV at −3.", "At a charge of +2 the defect can capture an electron from the conduction-band bottom, which frees 1.70 eV. The atoms then move, by 0.6 amu^½ Å in mass-weighted distance, and give 0.24 eV to phonons, so the emission peaks at 1.46 eV. That relaxation includes its change of +0.02 eV from the first supercell to the larger one in r²SCAN, since that cell changed the two charges' energies unequally. Of the first supercell's 0.22 eV, 0.08 eV is the correction for the cell's size, mostly for the ions' polarisation beyond it. The motion and its forces are only those within the cell. By the forces that set off that motion, the phonons' mean energy is 85 meV, and so the Huang–Rhys factor is 2.8. That makes the band 0.34 eV wide at half its height in the cold, and 0.35 eV at 300 K. The two states' parabolas cross 2.2 eV up, which is the classical barrier to capture without light. Any error in HSE06's gap passes into these energies. Stiff modes rule the phonons' mean energy, so the Huang–Rhys factor is a lower bound. This hybrid's light, as it's calculated here, wasn't checked against measurement.", "At a charge of +5 the correction for the cell's size is 4.6 eV. It takes the charge as a point, and hasn't been tested here at so high a charge, so what rests on that state is less sure than usual.", "The charges +3 and 0 are stable by 0.10 eV at most, which is within this method's error, so they may not all be stable. HSE06 often makes so wide a gap too narrow, by a few tenths of an eV or, in the widest, by over 2 eV, so levels may lie further from one edge or both than is given, and one just inside the true gap may be missed."], "on DD-RSH-CAM": ["Our DFT code then relaxed the perfect cell and 13 of the defect's structures in DD-RSH-CAM, on the same lattice. The perfect cell's atoms hardly moved. The valence-band top and the gap of 3.34 eV are DD-RSH-CAM's by our DFT code for the crystal's own cell, whose atoms were relaxed likewise, but on a k-mesh and with its symmetry kept. That hardly changed the gap. DD-RSH-CAM's share of exact exchange falls from 100% at short range to 15% at long range, which is the inverse of the crystal's electronic permittivity, and is half way between at 0.3 Å.", "At each structure's end our DFT code searched for a lower electronic state, with the net spin free. The atoms were held in that search, so it can miss a state that is lower only once they have moved. For the states that count it found none more than 0.03 eV lower.", "At a charge of 0 the defect was also relaxed from the structure and spin that it has in HSE06, which gave no clearly lower state that it holds tightly.", "With r²SCAN, VASP also relaxed the states that are stable or nearly so in a larger supercell, of 184 atoms whose images lie 13.0 Å apart, and corrected them likewise. That changed their energies by −0.29 eV at +5, −0.01 eV at +4, +0.25 eV at +3, +0.25 eV at +2, +0.01 eV at +1, +0.01 eV at 0, −0.06 eV at −1 and −0.27 eV at −2. DD-RSH-CAM wasn't run in that cell, and its energies at those charges are given the same changes. A still larger cell might move a level by up to as much again, either way. Any other charge takes the change of the nearest one that was repeated.", "As the Fermi level rises through the gap, the defect's charge goes from +5 to +4, then +3, then +2, then +1, then 0, then −1, then −2. (+5/+4) lies 0.64 eV above the valence-band top and 2.70 eV below the conduction-band bottom. (+4/+3) lies 1.11 eV above the valence-band top and 2.23 eV below the conduction-band bottom. (+3/+2) lies 1.28 eV above the valence-band top and 2.06 eV below the conduction-band bottom. (+2/+1) lies 1.61 eV above the valence-band top and 1.73 eV below the conduction-band bottom. (+1/0) lies 2.39 eV above the valence-band top and 0.95 eV below the conduction-band bottom. (0/−1) lies 2.51 eV above the valence-band top and 0.83 eV below the conduction-band bottom. (−1/−2) lies 2.93 eV above the valence-band top and 0.40 eV below the conduction-band bottom.", "Counting from the valence-band top, the study from r²SCAN's energies, in HSE06's gap of 3.1 eV, has (+5/+4) at 0.45 eV; (+4/+3) at 1.03 eV; (+3/+2) at 1.16 eV; (+2/+1) at 1.45 eV; (+1/0) at 2.38 eV; (0/−1) at 2.50 eV; (−1/−2) at 2.89 eV.", "At a charge of −1, with two unpaired electrons and 30% of the atoms' spin on three Si, it has 4 Si at 2.69 Å and 12 C at 3.09 to 3.15 Å, where C had 4 Si at 1.89 Å and 12 C at 3.08 Å, and 4 Si atoms have moved 0.8 Å away from the defect's site. At a charge of 0, with three unpaired electrons and 30% of the atoms' spin on four Si, it has 4 Si at 2.68 Å and 12 C at 3.10 to 3.15 Å, where C had 4 Si at 1.89 Å and 12 C at 3.08 Å, and 4 Si atoms have moved 0.8 Å away from the defect's site. At a charge of +1, with two unpaired electrons and 35% of the atoms' spin on four Si, it has 4 Si at 2.66 Å and 12 C at 3.10 to 3.13 Å, where C had 4 Si at 1.89 Å and 12 C at 3.08 Å, and 4 Si atoms have moved 0.8 Å away from the defect's site. At a charge of +2, with one unpaired electron, it has 4 Si at 2.63 Å and 12 C at 3.08 to 3.16 Å, where C had 4 Si at 1.89 Å and 12 C at 3.08 Å, and 4 Si atoms have moved 0.7 to 0.8 Å away from the defect's site.", "The defect's own relaxation in DD-RSH-CAM gained 0.00 eV at +5, 0.01 eV at +4, 0.02 eV at +3, 0.02 eV at +2, 0.02 eV at +1, 0.02 eV at 0, 0.03 eV at −1, 0.02 eV at −2 and 0.03 eV at −3.", "At a charge of +2 the defect can capture an electron from the conduction-band bottom, which frees 1.73 eV. The atoms then move, by 0.6 amu^½ Å in mass-weighted distance, and give 0.23 eV to phonons, so the emission peaks at 1.50 eV. That relaxation includes its change of +0.02 eV from the first supercell to the larger one in r²SCAN, since that cell changed the two charges' energies unequally. Of the first supercell's 0.21 eV, 0.08 eV is the correction for the cell's size, mostly for the ions' polarisation beyond it. The motion and its forces are only those within the cell. By the forces that set off that motion, the phonons' mean energy is 85 meV, and so the Huang–Rhys factor is 2.7. That makes the band 0.33 eV wide at half its height in the cold, and 0.34 eV at 300 K. The two states' parabolas cross 2.4 eV up, which is the classical barrier to capture without light. Any error in DD-RSH-CAM's gap passes into these energies. Stiff modes rule the phonons' mean energy, so the Huang–Rhys factor is a lower bound. This hybrid's light, as it's calculated here, wasn't checked against measurement.", "At a charge of +5 the correction for the cell's size is 4.6 eV. It takes the charge as a point, and hasn't been tested here at so high a charge, so what rests on that state is less sure than usual.", "The charges +3 and 0 are stable by 0.08 eV at most, which is within this method's error, so they may not all be stable."]}, "run_times": ["HSE06 single point, with a search for lower states, in our DFT code (96 atoms): 147 s on 8 vCPUs (AMD EPYC).", "HSE06 relaxation, with a search for lower states, in our DFT code (96 atoms): 65 s on 8 vCPUs (AMD EPYC).", "HSE06 band edges of the host in our DFT code, 2 runs (8 atoms): 6 to 9 s each on 16 vCPUs (AMD EPYC).", "HSE06 relaxation of the host's own cell in our DFT code (8 atoms): 11 s on 8 vCPUs (AMD EPYC).", "HSE06 relaxation, with a search for lower states, in our DFT code, 12 runs (96 atoms): 12 to 35 s each on one H200.", "DD-RSH-CAM single point, with a search for lower states, in our DFT code (96 atoms): 237 s on 8 vCPUs (AMD EPYC).", "DD-RSH-CAM relaxation, with a search for lower states, in our DFT code (96 atoms): 75 s on 8 vCPUs (AMD EPYC).", "DD-RSH-CAM band edges of the host in our DFT code, 2 runs (8 atoms): 7 to 9 s each on 16 vCPUs (AMD EPYC).", "DD-RSH-CAM relaxation of the host's own cell in our DFT code (8 atoms): 19 s on 8 vCPUs (AMD EPYC).", "DD-RSH-CAM relaxation, with a search for lower states, in our DFT code, 13 runs (96 atoms): 20 to 48 s each on one H200.", "HSE06 single point, with a search for lower states, in our DFT code (96 atoms): 11 s on one H200.", "DD-RSH-CAM single point, with a search for lower states, in our DFT code (96 atoms): 15 s on one H200.", "HSE06 single point of a reference in our DFT code, 2 runs (1 to 4 atoms): 16 to 37 s each on 8 vCPUs (AMD EPYC, Intel Xeon).", "r²SCAN single point, with a search for lower states, in our DFT code, 9 runs (96 atoms): 29 to 148 s each on 8 vCPUs (AMD EPYC, Intel Xeon).", "r²SCAN single point of a reference in our DFT code, 2 runs (1 to 4 atoms): 4 to 6 s each on 8 vCPUs (AMD EPYC, Intel Xeon).", "G₀W₀ of the host in our DFT code (8 atoms): 7 s on 16 vCPUs (AMD EPYC).", "G₀W₀ of a doped supercell in our DFT code, 2 runs (96 atoms): 41 to 59 s each on 16 vCPUs (AMD EPYC)."]}